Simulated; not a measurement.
{"formula": "Zn2Sn3O8", "space_group": "C2/m", "property": "Raman spectrum", "method": {"name": "harmonic modes at Γ, from force constants, Born charges and Raman tensors by perturbation theory in r²SCAN, with Placzek's formula for a powder's areas at 532 nm and 300 K, off resonance", "program": "The DFT code, with our own scripts for the modes, their symmetries and their areas", "known_error": "In our tests on 40 insulators, half of 110 measured Raman lines were met within 1.4%, and nine in ten within 7%; the line of largest area was the one that is measured strongest in 8 of 10 crystals (whose spectra we took from memory), and no efficiency was set against a measured one."}, "notes": ["Strongest means of largest area. Widths aren't calculated, and a narrow line may stand taller.", "Only a few kinds of bond are examined in naming a mode's motion, so it may also stretch others.", "The values leave out spin–orbit coupling.", "The remaining notes are on the crystal's structure and ground state.", "The gap of an oxide of Zn, Cd, In or tetravalent Sn in r²SCAN is often half the real one."], "caution": "Some of these results are doubtful; see the notes after them.", "structure": {"cell": {"a": 10.149, "b": 6.315, "c": 5.4, "beta": 111.95}, "sites": [["Zn", "4i", 0.3298, 0, 0.8698], ["Sn", "2a", 0, 0, 0], ["Sn", "4h", 0, 0.262, 0.5], ["O", "4i", 0.115, 0, 0.7416], ["O", "4i", 0.3823, 0, 0.2626], ["O", "8j", 0.1106, 0.2366, 0.2538]], "relaxed_in": "r²SCAN", "starting_structure": "a calculated one from the Alexandria database"}, "values": {"lines_allowed_by_symmetry": 18, "strongest_line_cm-1": 649, "strongest_line_percent_of_area": 68, "strongest_line_efficiency_1e-9_per_cm_per_sr": 280, "total_efficiency_1e-9_per_cm_per_sr": 410, "lines": [{"frequency_cm-1": 82, "symmetry": "Bg", "area_percent_of_strongest": "<1", "kinetic_energy_and_motion": "Sn 75%, Zn 16%"}, {"frequency_cm-1": 140, "symmetry": "Ag", "area_percent_of_strongest": 1, "kinetic_energy_and_motion": "Zn 84%, O 16%"}, {"frequency_cm-1": 143, "symmetry": "Bg", "area_percent_of_strongest": "<1", "kinetic_energy_and_motion": "Zn 57%, O 27%, Sn 15%"}, {"frequency_cm-1": 166, "symmetry": "Ag", "area_percent_of_strongest": 6, "kinetic_energy_and_motion": "Zn 82%"}, {"frequency_cm-1": 190, "symmetry": "Bg", "area_percent_of_strongest": "<1", "kinetic_energy_and_motion": "Sn 83%, O 16%"}, {"frequency_cm-1": 261, "symmetry": "Ag", "area_percent_of_strongest": "<1", "kinetic_energy_and_motion": "O 42%, Sn 37%, Zn 20%"}, {"frequency_cm-1": 316, "symmetry": "Bg", "area_percent_of_strongest": "<1", "kinetic_energy_and_motion": "O 66%, Zn 21%"}, {"frequency_cm-1": 329, "symmetry": "Ag", "area_percent_of_strongest": "<1", "kinetic_energy_and_motion": "Sn 48%, O 41%"}, {"frequency_cm-1": 379, "symmetry": "Bg", "area_percent_of_strongest": "<1", "kinetic_energy_and_motion": "O 98%; stretches Sn–O"}, {"frequency_cm-1": 400, "symmetry": "Ag", "area_percent_of_strongest": 24, "kinetic_energy_and_motion": "O 100%"}, {"frequency_cm-1": 442, "symmetry": "Ag", "area_percent_of_strongest": 6, "kinetic_energy_and_motion": "O 100%; stretches Sn–O"}, {"frequency_cm-1": 484, "symmetry": "Ag", "area_percent_of_strongest": 1, "kinetic_energy_and_motion": "O 97%; stretches Zn–O and Sn–O"}, {"frequency_cm-1": 487, "symmetry": "Bg", "area_percent_of_strongest": 1, "kinetic_energy_and_motion": "O 97%; stretches Sn–O"}, {"frequency_cm-1": 494, "symmetry": "Bg", "area_percent_of_strongest": "<1", "kinetic_energy_and_motion": "O 93%; stretches Sn–O"}, {"frequency_cm-1": 550, "symmetry": "Ag", "area_percent_of_strongest": 2, "kinetic_energy_and_motion": "O 96%; stretches Sn–O"}, {"frequency_cm-1": 592, "symmetry": "Bg", "area_percent_of_strongest": "<1", "kinetic_energy_and_motion": "O 94%; stretches Sn–O"}, {"frequency_cm-1": 640, "symmetry": "Ag", "area_percent_of_strongest": 2, "kinetic_energy_and_motion": "O 99%; stretches Sn–O"}, {"frequency_cm-1": 649, "symmetry": "Ag", "area_percent_of_strongest": 100, "kinetic_energy_and_motion": "O 99%; stretches Sn–O and Zn–O"}], "optical_modes_by_where_symmetry_allows_them": {"Raman": "10Ag + 8Bg", "infrared": "7Au + 11Bu"}, "mean_electronic_permittivity": 3.97}, "ground_state": {"method": "r²SCAN", "program": "dft", "energy_above_hull_meV_per_atom": 84, "magnetic_order": "none"}, "notes_on_the_results": {"notes": ["In the vibration at 649 cm⁻¹, with the largest move of an atom taken as 0.1 Å, the first-order changes of length include +0.07 to +0.09 Å for Zn–O (1.97 to 2.03 Å long, and changing most at 1.98) and −0.07 to −0.04 Å for Sn–O (2.04 to 2.16 Å long, and changing most at 2.05).", "For the three strongest lines, the sites with at least 15% of the kinetic energy are: O3 (40%), O2 (35%) and O1 (24%) in the Ag line at 649 cm⁻¹; O3 (59%) and O2 (26%) in the Ag line at 400 cm⁻¹; O1 (68%) and O3 (30%) in the Ag line at 442 cm⁻¹. An element's sites are numbered in the structure's order.", "With a least direct gap of only 2.14 eV in r²SCAN, the Raman strengths are rough, and in our test a gap of 1.2 eV gave ZnO the wrong strongest line. They grow fast as a gap narrows, so any error in the gap shows in them, and a laser of 2.33 eV that is near the real gap, or above it, gives other strengths, by resonance.", "A separate calculation of its harmonic spectrum, by frozen waves, found no imaginary mode at its own wavevectors."]}, "run_times": {"this_property": ["r²SCAN DFPT Γ-point phonons, permittivity and Born charges with their ground state (13 atoms, 105 k-points, further k-points of its own for the field's response): 65 s on 16 vCPUs (AMD EPYC).", "r²SCAN DFPT Raman tensors and χ⁽²⁾ with their ground state (13 atoms, 80 k-points, 252-point k-mesh for the density and further k-points of its own for the field's response): 5.4 min on 16 vCPUs (Intel Xeon).", "Together these used 1.7 vCPU-hours."]}}